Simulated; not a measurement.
{"formula": "AcRh3Sn2", "space_group": "P6/mmm", "property": "electric field gradients and quadrupole couplings", "method": {"name": "r²SCAN", "program": "dft", "known_error": "In our tests on 74 crystals, 83 quadrupole couplings of various elements lay typically 10% from the measured ones, and within 25% four times in five, though small ones can be far off."}, "notes": ["The gradients are for atoms at rest. Vzz is the tensor's principal value of largest size.", "Spin–orbit coupling is left out, which can move the gradients at and beside Sn. In our tests it moved some heavy elements' by next to nothing, and Bi's in Bi₂Se₃ by over half.", "We haven't compared a gradient at Ac with measurement, so the known error doesn't cover it."], "caution": "Some of these results are doubtful; see the notes after them.", "values": {"sites": {"Ac": {"Vzz_1e21_V_per_m2": 22.4, "asymmetry": 0.0, "Vzz_axis": "along c"}, "Rh": {"Vzz_1e21_V_per_m2": 2.22, "asymmetry": 0.01}, "Sn": {"Vzz_1e21_V_per_m2": -14.5, "asymmetry": 0.0}}}, "structure": {"cell": {"a": 5.945, "c": 4.049}, "sites": [["Ac", "1a", 0, 0, 0], ["Rh", "3g", 0.5, 0, 0.5], ["Sn", "2c", "1/3", "2/3", 0]], "relaxed_in": "r²SCAN", "starting_structure": "a calculated one from the Alexandria database"}, "ground_state": {"method": "r²SCAN", "program": "dft", "energy_above_hull_meV_per_atom": 0, "magnetic_order": "none"}, "notes_on_the_results": {"notes": ["At Rh and Sn, a coarser mesh of k-points may change the gradient by up to a quarter, or by 0.04 × 10²¹ V/m² where it is small."]}, "run_times": {"this_property": ["r²SCAN single point with electric field gradients (6 atoms, 3,920 k-points): 14 s on 16 vCPUs (Intel Xeon).", "r²SCAN single point with electric field gradients (6 atoms, 1,936 k-points): 39 s on 4 vCPUs (Intel Xeon).", "Together these used 6.3 vCPU-minutes."]}}